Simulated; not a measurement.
{"formula": "AgHg2BS4", "space_group": "Pmn2_1", "property": "spin–orbit splittings at the band edges", "method": {"name": "r²SCAN with spin–orbit coupling", "program": "dft", "known_error": "In our tests on 11 semiconductors with no atom heavier than tellurium, r²SCAN's split-off energies were typically 5% under the measured ones (in Carrier and Wei, arXiv:cond-mat/0403409), while its gaps are usually too narrow, and its spin splittings have had only one test against measurement (Sakano et al., arXiv:1205.3005)."}, "notes": ["The bands, and so the gap, were made self-consistent with spin–orbit coupling, with no atom moved.", "Coordinates of k are in the reciprocal axes of the conventional cell.", "The remaining notes are on the crystal's structure and ground state.", "r²SCAN puts Cu's and Ag's filled d levels too high, so such a compound's gap is typically 0.6 to 1.1 eV too narrow, and can close."], "values": {"r²SCAN_gap_without_the_coupling_eV": 0.99, "r²SCAN_gap_with_the_coupling_eV": 0.97, "valence_top_at": "near k = (0.12, 0, 0)", "conduction_bottom_at": "Γ", "valence_spin_splitting_meV": 13, "conduction_spin_splitting_meV": 0, "conduction_spin_splitting_coefficient_α_eV_Å": "under 0.05"}, "structure": {"cell": {"a": 7.796, "b": 6.621, "c": 6.456}, "sites": [["Ag", "2a", 0, 0.148, 0], ["Hg", "4b", 0.2432, 0.2992, 0.4694], ["B", "2a", 0, 0.8108, 0.4944], ["S", "2a", 0, 0.0816, 0.6084], ["S", "2a", 0, 0.8099, 0.1947], ["S", "4b", 0.2088, 0.6784, 0.5848]], "relaxed_in": "r²SCAN", "starting_structure": "a calculated one from the Alexandria database"}, "ground_state": {"method": "r²SCAN", "program": "dft", "energy_above_hull_meV_per_atom": 29, "magnetic_order": "none"}, "notes_on_the_results": {"notes": ["Without the coupling, neither edge is a threefold level that lies clear of the other bands, so no split-off energy is given.", "Spins at the valence edge: the band's two branches lie 13 meV apart. The edge lies 0.101 Å⁻¹ from Γ, where time reversal makes them meet, and 9.3 meV higher than the band there. The mean of the two branches is higher at the edge too, and without the coupling the edge already lies 0.11 Å⁻¹ from Γ. So it has been moved by something besides the splitting, and no linear coefficient describes it. Close to Γ the band's branches part by 2αk, with α of 0.07 eV Å along [1 0 0], under 0.05 along [0 1 0], and next to nothing at right angles to both, which doesn't count as the edge's.", "Spins at the conduction edge: the band's two branches lie within 1 meV of each other. Near Γ they have no splitting that is linear in k, or one with a coefficient under 0.05 eV Å. The fit gives about 0.048, which is too small to be resolved here."]}, "run_times": {"this_property": ["r²SCAN+SOC single point with band energies (16 atoms, 48 k-points, with a search for the band edges over many further k-points): 84 s on 16 vCPUs (AMD EPYC)."]}}